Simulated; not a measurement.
{"series": "Substitutes for As, and its vacancy, at the 30° Shockley partial (Al core) in AlAs", "what_changes": "the defect", "about": "These values are gathered from the members' own records, and the series may have further members that aren't given here. A pair of members is compared in the methods that have both. The methods disagree on it if two put it in opposite orders, each by more than any stated margin, and it's otherwise too close to tell if one is within that margin. Signs are counted likewise. A percentage is null where the mean size is within the margin. Agreement between methods doesn't show that they're right.", "quantities": [{"quantity": "the binding energy at the best place found, with the Fermi level at mid-gap unless a note says otherwise, in eV (positive for attraction)", "methods_and_checks": ["Plane-wave PAW DFT, on periodic arrays of dislocations 1 to 4 nm apart. r²SCAN relaxed the structures, and the other methods are single points. This kind of calculation missed its small check against measurements. In Si, r²SCAN binds neutral O 44% and neutral B 90% more strongly than measured, and neutral Au 53% more weakly, though measurements average over sites. A weaker check of sites, mostly against images of nitride alloys, passed with 9 of 10: in eight cases in GaN, AlN and diamond (four from one experiment) r²SCAN puts the solute on the observed side of the core, as its size alone would, and in GaN it picks the dislocation that gathers more Al, but not the one that gathers more Mg. Binding energies in other hosts, and the charge levels, are unchecked."], "members": [{"member": "vacancy", "note": "Its charge is +1 at the core and +1 in the perfect crystal. Its record lists doubts.", "r²SCAN": 1.15, "HSE06": 1.16, "dielectric-dependent r²SCAN hybrid": 1.16}, {"member": "C", "note": "Its charge is +1 at the core and −1 in the perfect crystal. Its record lists doubts.", "r²SCAN": 0.56, "HSE06": 0.67, "dielectric-dependent r²SCAN hybrid": 0.67}, {"member": "N", "r²SCAN": 0.68, "HSE06": 0.69, "dielectric-dependent r²SCAN hybrid": 0.71}, {"member": "O", "note": "Its charge is +1 at the core and +1 in the perfect crystal. Its record lists doubts.", "r²SCAN": 1.11, "HSE06": 1.11, "dielectric-dependent r²SCAN hybrid": 1.13}, {"member": "Al", "r²SCAN": 1.38, "HSE06": 1.44, "dielectric-dependent r²SCAN hybrid": 1.4}, {"member": "Si", "note": "Its charge is +1 at the core and −1 in the perfect crystal. Its record lists doubts."}, {"member": "P", "r²SCAN": 0.09, "HSE06": 0.09, "dielectric-dependent r²SCAN hybrid": 0.09}, {"member": "S", "note": "Its charge is +1 at the core and +1 in the perfect crystal. Its record lists doubts.", "r²SCAN": 0.53, "HSE06": 0.54, "dielectric-dependent r²SCAN hybrid": 0.55}, {"member": "Ga", "r²SCAN": 1.47, "HSE06": 1.51, "dielectric-dependent r²SCAN hybrid": 1.49}, {"member": "Ge", "note": "Its charge is +1 at the core and −1 in the perfect crystal. Its record lists doubts."}, {"member": "Se", "note": "Its charge is +1 at the core and +1 in the perfect crystal. Its record lists doubts.", "r²SCAN": 0.4}, {"member": "In", "r²SCAN": 1.22, "HSE06": 1.27, "dielectric-dependent r²SCAN hybrid": 1.23}, {"member": "Sb", "r²SCAN": 0.26, "HSE06": 0.25, "dielectric-dependent r²SCAN hybrid": 0.27}, {"member": "Te", "note": "Its charge is +1 at the core and +1 in the perfect crystal. Its record lists doubts.", "HSE06": 0.4}, {"member": "Bi", "r²SCAN": 0.36, "dielectric-dependent r²SCAN hybrid": 0.36}]}]}